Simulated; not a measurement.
{"formula": "GaAlTeO6", "space_group": "P4_2nm", "property": "dielectric response", "method": {"name": "r²SCAN perturbation theory, at 0 K", "program": "dft", "known_error": "In our tests against measurements, in r²SCAN, electronic permittivities of main-group and closed-shell compounds were typically 4% too high (65 crystals), and static ones under 20 were 4% off (85, mostly measured at room temperature)."}, "notes": ["The indices and the reflectance, at normal incidence, hold well below the gap and above the vibrations, and the polarisability is by Clausius and Mossotti's relation. A single permittivity is a mean over directions, and the single index and the reflectance follow from the mean electronic permittivity. The principal indices are listed lowest first, and the birefringence is their spread.", "Tensors have x along a and y in the plane of a and b, and a Born tensor is that of the atom at its site's listed position, with a row for each direction of the field. An element's sites are numbered in the structure's order.", "The listed frequencies are harmonic, at Γ and transverse, with each degenerate set given once. Stability away from Γ wasn't calculated.", "The static permittivity is for a cell that keeps its shape, so it leaves out any part from a piezoelectric strain.", "The values leave out spin–orbit coupling.", "The remaining notes are on the crystal's structure and ground state.", "The gap in r²SCAN is typically 20 to 30% too narrow, by our tests."], "values": {"static_permittivity": 10.8, "electronic_permittivity": 3.79, "ionic_permittivity": 7.03, "refractive_index": 1.95, "principal_refractive_indices": [1.92, 1.92, 1.997], "birefringence": 0.077, "reflectance_below_the_gap": 0.103, "electronic_polarisability_Å3_per_formula_unit": 10.3, "static_permittivity_tensor": [[11.5, 0, 0], [0, 11.5, 0], [0, 0, 9.46]], "electronic_permittivity_tensor": [[3.69, 0, 0], [0, 3.69, 0], [0, 0, 3.99]], "born_charges_e": [{"site": "Ga", "mean": 3.45, "tensor": [[3.35, -0.33, 0], [-0.33, 3.35, 0], [0, 0, 3.65]]}, {"site": "Al", "mean": 3.26, "tensor": [[3.18, -0.35, 0], [-0.35, 3.18, 0], [0, 0, 3.43]]}, {"site": "Te", "mean": 5.2, "tensor": [[5.12, -0.55, 0], [-0.55, 5.12, 0], [0, 0, 5.37]]}, {"site": "O1", "mean": -1.96, "tensor": [[-1.86, -0.55, 0.19], [-0.55, -1.86, 0.19], [0.07, 0.07, -2.16]]}, {"site": "O2", "mean": -2.07, "tensor": [[-2.17, -0.82, 0.01], [-0.82, -2.17, 0.01], [-0.04, -0.04, -1.87]]}, {"site": "O3", "mean": -1.93, "tensor": [[-1.8, -0.47, -0.1], [-0.47, -1.8, -0.1], [-0.11, -0.11, -2.19]]}], "infrared_active_frequencies_cm-1": [132, 187, 234, 306, 320, 321, 331, 371, 401, 449, 471, 517, 537, 550, 601, 613, 636, 657, 670, 700, 773, 794], "permittivity_that_each_adds": [0.0, 0.03, 1.02, 0.72, 0.0, 0.19, 1.38, 0.65, 0.38, 0.18, 0.01, 1.43, 0.02, 0.09, 0.0, 0.01, 0.23, 0.11, 0.55, 0.0, 0.02, 0.0], "other_optical_frequencies_cm-1": [154, 203, 238, 278, 288, 377, 397, 424, 451, 587, 655, 693, 731, 782, 815], "highest_polar_longitudinal_frequency_cm-1": 824}, "structure": {"cell": {"a": 4.506, "c": 8.854}, "sites": [["Ga", "2a", 0, 0, 0], ["Al", "2a", 0, 0, 0.3303], ["Te", "2a", 0, 0, 0.6654], ["O", "4c", 0.1907, 0.1907, 0.4973], ["O", "4c", 0.1965, 0.1965, 0.1697], ["O", "4c", 0.1988, 0.1988, 0.8283]], "relaxed_in": "r²SCAN", "starting_structure": "a calculated one from the Alexandria database"}, "ground_state": {"method": "r²SCAN", "program": "dft", "energy_above_hull_meV_per_atom": 3, "magnetic_order": "none"}, "notes_on_the_results": {"notes": ["Of the 7.03 that the ions add to the mean permittivity, 1.43 comes from the vibration at 517 cm⁻¹ (kinetic energy 48% O and 47% Al), 1.38 from that at 331 cm⁻¹ (76% O and 17% Te) and 1.02 from that at 234 cm⁻¹ (73% Ga, 13% O and 12% Te). The polar vibrations' mean frequency, weighted by what each adds and taken over inverse squares, is 351 cm⁻¹.", "The lowest optical vibration's kinetic energy is 52% Te and 39% Ga, and the highest one's 99% O."]}, "run_times": {"this_property": ["r²SCAN DFPT Γ-point phonons, permittivity and Born charges with their ground state (18 atoms, 72 k-points, further k-points of its own for the field's response): 53 s on 16 vCPUs (AMD EPYC)."]}}